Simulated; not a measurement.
{"material": "monolayer SnO on Os(0001)", "family": "contacts to monolayer semiconductors", "design": {"channel": "SnO", "contact": "Os", "face": null}, "system": "monolayer SnO on Os(0001)", "channel": "SnO", "contact": "Os", "contact_structure": "hcp", "contact_face": "(0001)", "method": "One unstrained sheet on a slab of the contact, relaxed in r²SCAN+rVV10 by our DFT code, with 0.1 eV of Gaussian smearing, from a structure that the learned potential PET-MAD had chosen and relaxed. The free sheet's HSE06 band edges, with spin–orbit shifts from r²SCAN in VASP, are placed by the electrostatic potential at the sheet's innermost atoms. The values are the cells' weighted mean.", "check_against_measurements": {"summary": "Against published spectra of 18 monolayers on clean conductors (such as those of Bruix et al.), hole barriers were 0.20 eV off (root mean square, and 0.64 at worst), and the change from one channel to another 0.13 eV off, while three monolayer transistors' electron barriers (Xing et al. and Liu et al.) were 0.16 to 0.63 eV under the calculated ones. The change from one contact to another is much less sure: in those spectra it was 0.23 eV off, no better than predicting no change (0.20), and in devices, mostly of thicker flakes that were calculated as one sheet, it was 0.34 eV off against 0.42, a gain that rests on one laboratory's series, with only 5 of 14 large calculated changes measured at half their size or more. One more measured contact gave no result, as its relaxation didn't settle. A later comparison, with one spectrum each of MoSSe, WSSe, PtTe₂, phosphorene, arsenene and PbI₂ (such as that of Sakano et al.), was worse: their hole barriers were 0.38 eV off (0.73 for phosphorene), and a change of channel 0.41 eV, against 0.73 for predicting none. Beyond those, only the dichalcogenides of Mo and W, PtSe₂, InSe and GaSe were compared. The other properties, the metallic compounds and most of the other contacts weren't.", "properties": {"electron barrier": {"bar": "missed, with an error of 0.23 eV in a change of contact in spectra, against 0.20 for predicting no change, though it met the bar in devices and, over all the spectra, for a change of channel", "least_change_taken_as_resolved": "0.45 eV"}, "hole barrier": {"bar": "missed, with an error of 0.23 eV in a change of contact in spectra, against 0.20 for predicting no change, though it met the bar in devices and, over all the spectra, for a change of channel", "least_change_taken_as_resolved": "0.45 eV"}}, "failed": {"a barrier's change between two contacts, against spectra": "an error in a change of 0.23 eV, against a bar of 0.40 and 0.20 for predicting no change, though it beat that against devices"}}, "limits": "This is an ideal, clean and static contact to an undoped sheet, unlike a metal that is evaporated straight onto one. The free sheet's edges are moved rigidly, which leaves out the contact's screening of the gap and the mixing of their states. Barriers read from transistors can be far lower. Only pure Fe, Co and Ni have spin, and no charge density wave is looked for, though a contact's free top layer can relax into one. The sheet can shift one thin slab's work function by up to about 0.3 eV.", "caution": "Some of these results are doubtful; see the notes after them.", "definitions": "The electron barrier is the sheet's conduction edge less the Fermi level, and the hole barrier the Fermi level less its valence edge. The spacing is between the two facing planes of atoms. The work of separation parts the two without letting either relax.", "free_sheet": {"structure": "litharge type", "lattice_A": [3.755, 3.755], "ionisation_energy_eV": 6.131, "electron_affinity_eV": 2.143}, "values": {"electron_barrier_eV": 1.74, "hole_barrier_eV": 2.248, "work_function_of_slab_underside_eV": 5.422, "vacuum_level_change_on_adding_sheet_eV": -1.436, "rigid_work_of_separation_J_per_m2": 2.028, "spacing_between_outer_planes_A": 2.434}, "cells": [{"contact_thickness": "5 planes", "contact_strains": [0.0288, -0.01], "area_A2": 98.69, "weight": 0.5, "values": {"electron_barrier_eV": 1.749, "hole_barrier_eV": 2.239, "work_function_of_slab_underside_eV": 5.38, "vacuum_level_change_on_adding_sheet_eV": -1.384, "rigid_work_of_separation_J_per_m2": 2.027, "spacing_between_outer_planes_A": 2.434}, "largest_force_eV_per_A": 0.018, "structure_from_learned_potential": {"cell_A": [[3.755, 7.51, 0.0], [-11.265, 3.755, 0.0], [0.0, 0.0, 27.353]], "symbols": ["Sn", "Sn", "O", "O", "Sn", "Sn", "O", "O", "Sn", "Sn", "O", "O", "Sn", "Sn", "O", "O", "Sn", "Sn", "O", "O", "Sn", "Sn", "O", "O", "Sn", "Sn", "O", "O", "Os", "Os", "Os", "Os", "Os", "Os", "Os", "Os", "Os", "Os", "Os", "Os", "Os", "Os", "Os", "Os", "Os", "Os", "Os", "Os", "Os", "Os", "Os", "Os", "Os", "Os", "Os", "Os", "Os", "Os", "Os", "Os", "Os", "Os", "Os", "Os", "Os", "Os", "Os", "Os", "Os", "Os", "Os", "Os", "Os", "Os", "Os", "Os", "Os", "Os", "Os", "Os", "Os", "Os", "Os", "Os", "Os", "Os", "Os", "Os", "Os", "Os", "Os", "Os", "Os", "Os", "Os", "Os", "Os", "Os", "Os", "Os", "Os", "Os", "Os"], "positions_A": [[-10.756, 12.162, 20.328], [-8.884, 14.037, 18.045], [-10.736, 14.05, 19.178], [-8.895, 12.138, 19.148], [-10.76, 15.916, 20.353], [-8.912, 17.837, 18.049], [-10.75, 17.827, 19.245], [-8.897, 15.94, 19.122], [-7.005, 12.136, 20.293], [-5.125, 14.029, 17.908], [-7.048, 14.042, 19.168], [-5.148, 12.179, 19.11], [-6.982, 15.929, 20.29], [-5.153, 17.831, 17.87], [-7.032, 17.804, 19.112], [-5.149, 15.905, 19.057], [-3.264, 8.484, 20.325], [-1.358, 10.306, 17.928], [-3.253, 10.308, 19.047], [-1.378, 8.452, 19.178], [-3.275, 12.152, 20.262], [-1.351, 14.049, 18.016], [-3.24, 14.038, 19.076], [-1.344, 12.175, 19.139], [-3.282, 15.944, 20.255], [-1.406, 17.784, 17.882], [-3.271, 17.795, 19.066], [-1.378, 15.942, 19.134], [0.034, 0.013, 15.519], [1.254, 2.519, 15.516], [-1.479, 2.266, 15.521], [-4.227, 2.001, 15.517], [2.536, 5.006, 15.523], [-0.22, 4.759, 15.504], [-2.979, 4.51, 15.501], [-5.742, 4.258, 15.524], [-8.472, 4.014, 15.519], [1.019, 7.273, 15.519], [-1.733, 7.004, 15.527], [-4.471, 6.764, 15.523], [-7.228, 6.526, 15.529], [-3.233, 9.266, 15.512], [-5.993, 9.007, 15.518], [-1.418, 0.668, 13.426], [-0.167, 3.171, 13.426], [-2.92, 2.92, 13.426], [-5.674, 2.67, 13.426], [1.085, 5.674, 13.426], [-1.669, 5.424, 13.426], [-4.422, 5.173, 13.426], [-7.176, 4.923, 13.426], [-9.93, 4.673, 13.426], [-0.417, 7.927, 13.426], [-3.171, 7.677, 13.426], [-5.924, 7.426, 13.426], [-8.678, 7.176, 13.426], [-4.673, 9.93, 13.426], [-7.426, 9.679, 13.426], [0.0, 0.0, 11.254], [1.252, 2.503, 11.254], [-1.502, 2.253, 11.254], [-4.256, 2.003, 11.254], [2.503, 5.006, 11.254], [-0.25, 4.756, 11.254], [-3.004, 4.506, 11.254], [-5.758, 4.256, 11.254], [-8.511, 4.005, 11.254], [1.001, 7.259, 11.254], [-1.752, 7.009, 11.254], [-4.506, 6.759, 11.254], [-7.259, 6.508, 11.254], [-3.254, 9.262, 11.254], [-6.008, 9.012, 11.254], [-1.418, 0.668, 9.079], [-0.167, 3.171, 9.079], [-2.92, 2.92, 9.079], [-5.674, 2.67, 9.079], [1.085, 5.674, 9.079], [-1.669, 5.424, 9.079], [-4.422, 5.173, 9.079], [-7.176, 4.923, 9.079], [-9.93, 4.673, 9.079], [-0.417, 7.927, 9.079], [-3.171, 7.677, 9.079], [-5.924, 7.426, 9.079], [-8.678, 7.176, 9.079], [-4.673, 9.93, 9.079], [-7.426, 9.679, 9.079], [0.0, 0.0, 7.0], [1.252, 2.503, 7.0], [-1.502, 2.253, 7.0], [-4.256, 2.003, 7.0], [2.503, 5.006, 7.0], [-0.25, 4.756, 7.0], [-3.004, 4.506, 7.0], [-5.758, 4.256, 7.0], [-8.511, 4.005, 7.0], [1.001, 7.259, 7.0], [-1.752, 7.009, 7.0], [-4.506, 6.759, 7.0], [-7.259, 6.508, 7.0], [-3.254, 9.262, 7.0], [-6.008, 9.012, 7.0]]}, "structure_after_dft": {"cell_A": [[3.755, 7.51, 0.0], [-11.265, 3.755, 0.0], [0.0, 0.0, 27.353]], "symbols": ["Sn", "Sn", "O", "O", "Sn", "Sn", "O", "O", "Sn", "Sn", "O", "O", "Sn", "Sn", "O", "O", "Sn", "Sn", "O", "O", "Sn", "Sn", "O", "O", "Sn", "Sn", "O", "O", "Os", "Os", "Os", "Os", "Os", "Os", "Os", "Os", "Os", "Os", "Os", "Os", "Os", "Os", "Os", "Os", "Os", "Os", "Os", "Os", "Os", "Os", "Os", "Os", "Os", "Os", "Os", "Os", "Os", "Os", "Os", "Os", "Os", "Os", "Os", "Os", "Os", "Os", "Os", "Os", "Os", "Os", "Os", "Os", "Os", "Os", "Os", "Os", "Os", "Os", "Os", "Os", "Os", "Os", "Os", "Os", "Os", "Os", "Os", "Os", "Os", "Os", "Os", "Os", "Os", "Os", "Os", "Os", "Os", "Os", "Os", "Os", "Os", "Os", "Os"], "positions_A": [[-10.762, 12.164, 20.296], [-8.891, 14.02, 18.022], [-10.727, 14.052, 19.15], [-8.903, 12.106, 19.116], [-10.76, 15.927, 20.306], [-8.915, 17.863, 18.02], [-10.754, 17.838, 19.208], [-8.909, 15.95, 19.056], [-7.013, 12.129, 20.259], [-5.132, 14.052, 17.869], [-7.088, 14.038, 19.169], [-5.156, 12.192, 19.077], [-7.018, 15.929, 20.261], [-5.163, 17.807, 17.852], [-7.048, 17.807, 19.082], [-5.17, 15.901, 19.055], [-3.274, 8.492, 20.286], [-1.367, 10.314, 17.887], [-3.261, 10.314, 19.001], [-1.383, 8.473, 19.154], [-3.283, 12.16, 20.22], [-1.369, 14.053, 17.974], [-3.243, 14.05, 19.053], [-1.344, 12.173, 19.098], [-3.279, 15.949, 20.221], [-1.404, 17.796, 17.85], [-3.275, 17.79, 19.014], [-1.381, 15.951, 19.093], [0.03, 0.013, 15.489], [1.277, 2.524, 15.487], [-1.471, 2.278, 15.496], [-4.228, 2.002, 15.497], [2.543, 5.012, 15.51], [-0.213, 4.765, 15.474], [-2.97, 4.515, 15.47], [-5.742, 4.258, 15.504], [-8.471, 4.01, 15.49], [1.032, 7.27, 15.492], [-1.721, 7.002, 15.493], [-4.472, 6.762, 15.489], [-7.223, 6.517, 15.498], [-3.23, 9.268, 15.484], [-5.973, 9.021, 15.493], [-1.418, 0.668, 13.415], [-0.167, 3.171, 13.415], [-2.92, 2.92, 13.415], [-5.674, 2.67, 13.415], [1.085, 5.674, 13.415], [-1.669, 5.424, 13.415], [-4.422, 5.173, 13.415], [-7.176, 4.923, 13.415], [-9.93, 4.673, 13.415], [-0.417, 7.927, 13.415], [-3.171, 7.677, 13.415], [-5.924, 7.426, 13.415], [-8.678, 7.176, 13.415], [-4.673, 9.93, 13.415], [-7.426, 9.679, 13.415], [0.0, 0.0, 11.262], [1.252, 2.503, 11.262], [-1.502, 2.253, 11.262], [-4.256, 2.003, 11.262], [2.503, 5.006, 11.262], [-0.25, 4.756, 11.262], [-3.004, 4.506, 11.262], [-5.758, 4.256, 11.262], [-8.511, 4.005, 11.262], [1.001, 7.259, 11.262], [-1.752, 7.009, 11.262], [-4.506, 6.759, 11.262], [-7.259, 6.508, 11.262], [-3.254, 9.262, 11.262], [-6.008, 9.012, 11.262], [-1.418, 0.668, 9.089], [-0.167, 3.171, 9.089], [-2.92, 2.92, 9.089], [-5.674, 2.67, 9.089], [1.085, 5.674, 9.089], [-1.669, 5.424, 9.089], [-4.422, 5.173, 9.089], [-7.176, 4.923, 9.089], [-9.93, 4.673, 9.089], [-0.417, 7.927, 9.089], [-3.171, 7.677, 9.089], [-5.924, 7.426, 9.089], [-8.678, 7.176, 9.089], [-4.673, 9.93, 9.089], [-7.426, 9.679, 9.089], [0.0, 0.0, 7.034], [1.252, 2.503, 7.034], [-1.502, 2.253, 7.034], [-4.256, 2.003, 7.034], [2.503, 5.006, 7.034], [-0.25, 4.756, 7.034], [-3.004, 4.506, 7.034], [-5.758, 4.256, 7.034], [-8.511, 4.005, 7.034], [1.001, 7.259, 7.034], [-1.752, 7.009, 7.034], [-4.506, 6.759, 7.034], [-7.259, 6.508, 7.034], [-3.254, 9.262, 7.034], [-6.008, 9.012, 7.034]]}}, {"contact_thickness": "6 planes", "contact_strains": [0.0288, -0.01], "area_A2": 98.69, "weight": 0.5, "values": {"electron_barrier_eV": 1.731, "hole_barrier_eV": 2.257, "work_function_of_slab_underside_eV": 5.465, "vacuum_level_change_on_adding_sheet_eV": -1.488, "rigid_work_of_separation_J_per_m2": 2.029, "spacing_between_outer_planes_A": 2.435}, "largest_force_eV_per_A": 0.029, "structure_from_learned_potential": {"cell_A": [[3.755, 7.51, 0.0], [-11.265, 3.755, 0.0], [0.0, 0.0, 29.512]], "symbols": ["Sn", "Sn", "O", "O", "Sn", "Sn", "O", "O", "Sn", "Sn", "O", "O", "Sn", "Sn", "O", "O", "Sn", "Sn", "O", "O", "Sn", "Sn", "O", "O", "Sn", "Sn", "O", "O", "Os", "Os", "Os", "Os", "Os", "Os", "Os", "Os", "Os", "Os", "Os", "Os", "Os", "Os", "Os", "Os", "Os", "Os", "Os", "Os", "Os", "Os", "Os", "Os", "Os", "Os", "Os", "Os", "Os", "Os", "Os", "Os", "Os", "Os", "Os", "Os", "Os", "Os", "Os", "Os", "Os", "Os", "Os", "Os", "Os", "Os", "Os", "Os", "Os", "Os", "Os", "Os", "Os", "Os", "Os", "Os", "Os", "Os", "Os", "Os", "Os", "Os", "Os", "Os", "Os", "Os", "Os", "Os", "Os", "Os", "Os", "Os", "Os", "Os", "Os", "Os", "Os", "Os", "Os", "Os", "Os", "Os", "Os", "Os", "Os", "Os", "Os", "Os", "Os", "Os"], "positions_A": [[-10.756, 12.16, 22.488], [-8.884, 14.036, 20.204], [-10.736, 14.048, 21.338], [-8.895, 12.137, 21.307], [-10.76, 15.915, 22.512], [-8.911, 17.836, 20.207], [-10.752, 17.826, 21.403], [-8.898, 15.939, 21.281], [-7.005, 12.134, 22.451], [-5.126, 14.028, 20.068], [-7.048, 14.041, 21.327], [-5.148, 12.179, 21.268], [-6.983, 15.928, 22.45], [-5.154, 17.829, 20.03], [-7.032, 17.802, 21.271], [-5.149, 15.905, 21.218], [-3.264, 8.483, 22.484], [-1.357, 10.305, 20.086], [-3.253, 10.307, 21.205], [-1.378, 8.45, 21.338], [-3.274, 12.151, 22.42], [-1.35, 14.049, 20.175], [-3.24, 14.037, 21.234], [-1.343, 12.173, 21.296], [-3.282, 15.942, 22.413], [-1.406, 17.784, 20.04], [-3.271, 17.795, 21.224], [-1.379, 15.942, 21.291], [0.035, 0.014, 17.677], [1.255, 2.519, 17.674], [-1.479, 2.266, 17.68], [-4.227, 2.0, 17.676], [2.536, 5.006, 17.681], [-0.219, 4.759, 17.662], [-2.979, 4.51, 17.659], [-5.742, 4.259, 17.682], [-8.472, 4.014, 17.677], [1.018, 7.273, 17.677], [-1.733, 7.004, 17.685], [-4.472, 6.763, 17.681], [-7.228, 6.526, 17.686], [-3.233, 9.266, 17.67], [-5.993, 9.007, 17.676], [-1.418, 0.668, 15.584], [-0.167, 3.171, 15.584], [-2.92, 2.92, 15.584], [-5.674, 2.67, 15.584], [1.085, 5.674, 15.584], [-1.669, 5.424, 15.584], [-4.422, 5.173, 15.584], [-7.176, 4.923, 15.584], [-9.93, 4.673, 15.584], [-0.417, 7.927, 15.584], [-3.171, 7.677, 15.584], [-5.924, 7.426, 15.584], [-8.678, 7.176, 15.584], [-4.673, 9.93, 15.584], [-7.426, 9.679, 15.584], [0.0, 0.0, 13.409], [1.252, 2.503, 13.409], [-1.502, 2.253, 13.409], [-4.256, 2.003, 13.409], [2.503, 5.006, 13.409], [-0.25, 4.756, 13.409], [-3.004, 4.506, 13.409], [-5.758, 4.256, 13.409], [-8.511, 4.005, 13.409], [1.001, 7.259, 13.409], [-1.752, 7.009, 13.409], [-4.506, 6.759, 13.409], [-7.259, 6.508, 13.409], [-3.254, 9.262, 13.409], [-6.008, 9.012, 13.409], [-1.418, 0.668, 11.258], [-0.167, 3.171, 11.258], [-2.92, 2.92, 11.258], [-5.674, 2.67, 11.258], [1.085, 5.674, 11.258], [-1.669, 5.424, 11.258], [-4.422, 5.173, 11.258], [-7.176, 4.923, 11.258], [-9.93, 4.673, 11.258], [-0.417, 7.927, 11.258], [-3.171, 7.677, 11.258], [-5.924, 7.426, 11.258], [-8.678, 7.176, 11.258], [-4.673, 9.93, 11.258], [-7.426, 9.679, 11.258], [0.0, 0.0, 9.078], [1.252, 2.503, 9.078], [-1.502, 2.253, 9.078], [-4.256, 2.003, 9.078], [2.503, 5.006, 9.078], [-0.25, 4.756, 9.078], [-3.004, 4.506, 9.078], [-5.758, 4.256, 9.078], [-8.511, 4.005, 9.078], [1.001, 7.259, 9.078], [-1.752, 7.009, 9.078], [-4.506, 6.759, 9.078], [-7.259, 6.508, 9.078], [-3.254, 9.262, 9.078], [-6.008, 9.012, 9.078], [-1.418, 0.668, 7.0], [-0.167, 3.171, 7.0], [-2.92, 2.92, 7.0], [-5.674, 2.67, 7.0], [1.085, 5.674, 7.0], [-1.669, 5.424, 7.0], [-4.422, 5.173, 7.0], [-7.176, 4.923, 7.0], [-9.93, 4.673, 7.0], [-0.417, 7.927, 7.0], [-3.171, 7.677, 7.0], [-5.924, 7.426, 7.0], [-8.678, 7.176, 7.0], [-4.673, 9.93, 7.0], [-7.426, 9.679, 7.0]]}, "structure_after_dft": {"cell_A": [[3.755, 7.51, 0.0], [-11.265, 3.755, 0.0], [0.0, 0.0, 29.512]], "symbols": ["Sn", "Sn", "O", "O", "Sn", "Sn", "O", "O", "Sn", "Sn", "O", "O", "Sn", "Sn", "O", "O", "Sn", "Sn", "O", "O", "Sn", "Sn", "O", "O", "Sn", "Sn", "O", "O", "Os", "Os", "Os", "Os", "Os", "Os", "Os", "Os", "Os", "Os", "Os", "Os", "Os", "Os", "Os", "Os", "Os", "Os", "Os", "Os", "Os", "Os", "Os", "Os", "Os", "Os", "Os", "Os", "Os", "Os", "Os", "Os", "Os", "Os", "Os", "Os", "Os", "Os", "Os", "Os", "Os", "Os", "Os", "Os", "Os", "Os", "Os", "Os", "Os", "Os", "Os", "Os", "Os", "Os", "Os", "Os", "Os", "Os", "Os", "Os", "Os", "Os", "Os", "Os", "Os", "Os", "Os", "Os", "Os", "Os", "Os", "Os", "Os", "Os", "Os", "Os", "Os", "Os", "Os", "Os", "Os", "Os", "Os", "Os", "Os", "Os", "Os", "Os", "Os", "Os"], "positions_A": [[-10.77, 12.154, 22.448], [-8.902, 14.01, 20.173], [-10.736, 14.044, 21.304], [-8.914, 12.099, 21.266], [-10.767, 15.921, 22.457], [-8.921, 17.854, 20.17], [-10.764, 17.832, 21.356], [-8.919, 15.941, 21.205], [-7.024, 12.122, 22.411], [-5.139, 14.041, 20.025], [-7.096, 14.029, 21.314], [-5.163, 12.188, 21.235], [-7.026, 15.918, 22.413], [-5.174, 17.796, 20.0], [-7.057, 17.795, 21.235], [-5.176, 15.889, 21.211], [-3.28, 8.486, 22.435], [-1.371, 10.307, 20.039], [-3.267, 10.306, 21.147], [-1.389, 8.462, 21.306], [-3.286, 12.15, 22.372], [-1.377, 14.049, 20.128], [-3.245, 14.042, 21.211], [-1.349, 12.165, 21.245], [-3.285, 15.944, 22.375], [-1.417, 17.792, 20.001], [-3.283, 17.786, 21.165], [-1.388, 15.947, 21.245], [0.013, 0.011, 17.641], [1.263, 2.518, 17.639], [-1.483, 2.271, 17.643], [-4.24, 2.001, 17.647], [2.526, 5.012, 17.658], [-0.224, 4.762, 17.624], [-2.986, 4.514, 17.622], [-5.756, 4.255, 17.65], [-8.487, 4.005, 17.64], [1.021, 7.27, 17.644], [-1.737, 7.0, 17.644], [-4.485, 6.756, 17.64], [-7.239, 6.513, 17.655], [-3.241, 9.262, 17.634], [-5.986, 9.016, 17.641], [-1.418, 0.668, 15.563], [-0.167, 3.171, 15.563], [-2.92, 2.92, 15.563], [-5.674, 2.67, 15.563], [1.085, 5.674, 15.563], [-1.669, 5.424, 15.563], [-4.422, 5.173, 15.563], [-7.176, 4.923, 15.563], [-9.93, 4.673, 15.563], [-0.417, 7.927, 15.563], [-3.171, 7.677, 15.563], [-5.924, 7.426, 15.563], [-8.678, 7.176, 15.563], [-4.673, 9.93, 15.563], [-7.426, 9.679, 15.563], [0.0, 0.0, 13.436], [1.252, 2.503, 13.436], [-1.502, 2.253, 13.436], [-4.256, 2.003, 13.436], [2.503, 5.006, 13.436], [-0.25, 4.756, 13.436], [-3.004, 4.506, 13.436], [-5.758, 4.256, 13.436], [-8.511, 4.005, 13.436], [1.001, 7.259, 13.436], [-1.752, 7.009, 13.436], [-4.506, 6.759, 13.436], [-7.259, 6.508, 13.436], [-3.254, 9.262, 13.436], [-6.008, 9.012, 13.436], [-1.418, 0.668, 11.242], [-0.167, 3.171, 11.242], [-2.92, 2.92, 11.242], [-5.674, 2.67, 11.242], [1.085, 5.674, 11.242], [-1.669, 5.424, 11.242], [-4.422, 5.173, 11.242], [-7.176, 4.923, 11.242], [-9.93, 4.673, 11.242], [-0.417, 7.927, 11.242], [-3.171, 7.677, 11.242], [-5.924, 7.426, 11.242], [-8.678, 7.176, 11.242], [-4.673, 9.93, 11.242], [-7.426, 9.679, 11.242], [0.0, 0.0, 9.104], [1.252, 2.503, 9.104], [-1.502, 2.253, 9.104], [-4.256, 2.003, 9.104], [2.503, 5.006, 9.104], [-0.25, 4.756, 9.104], [-3.004, 4.506, 9.104], [-5.758, 4.256, 9.104], [-8.511, 4.005, 9.104], [1.001, 7.259, 9.104], [-1.752, 7.009, 9.104], [-4.506, 6.759, 9.104], [-7.259, 6.508, 9.104], [-3.254, 9.262, 9.104], [-6.008, 9.012, 9.104], [-1.418, 0.668, 7.046], [-0.167, 3.171, 7.046], [-2.92, 2.92, 7.046], [-5.674, 2.67, 7.046], [1.085, 5.674, 7.046], [-1.669, 5.424, 7.046], [-4.422, 5.173, 7.046], [-7.176, 4.923, 7.046], [-9.93, 4.673, 7.046], [-0.417, 7.927, 7.046], [-3.171, 7.677, 7.046], [-5.924, 7.426, 7.046], [-8.678, 7.176, 7.046], [-4.673, 9.93, 7.046], [-7.426, 9.679, 7.046]]}}], "notes_on_the_results": {"notes": ["the sheet is bound by over 2 J/m², so mixed states probably fill its gap, and the barriers only say where the free sheet's edges would lie"]}, "run_times": ["starting structure from the learned potential PET-MAD, 2 runs (103 to 118 atoms): 106 s each on 16 vCPUs (AMD EPYC).", "r²SCAN+rVV10 relaxation in our DFT code, 2 runs (103 to 118 atoms): 192 to 283 s each on 60 vCPUs (AMD EPYC).", "r²SCAN+rVV10 single point in our DFT code, 2 runs (103 to 118 atoms): 248 to 506 s each on 60 vCPUs (AMD EPYC).", "r²SCAN+rVV10 single points on the whole and its two parts in our DFT code, 2 runs (103 to 118 atoms): 116 to 351 s each on 60 vCPUs (AMD EPYC, Intel Xeon)."]}